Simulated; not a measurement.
{"formula": "TiTaFe2", "space_group": "P4/mmm", "property": "Bader charges", "method": {"name": "r²SCAN, with Bader's analysis of the density", "program": "our DFT code", "known_error": "In our tests on over 100 crystals, our DFT code's and VASP's mean charges of an element differed by 0.01 e in the median, and by about 0.3 e at most, in perchlorates, where our DFT code's match a calculation with all the electrons."}, "notes": ["A Bader charge is not an oxidation state: in a salt it's usually smaller, and in an alloy it also counts how the atoms share the space.", "Our own script averages the atoms' charges, and gives any maximum of the density on a bond between two like atoms of a non-metal or metalloid to those atoms.", "Electrons between the atoms, as in an electride, count as an atom's unless the density has a maximum there.", "The values leave out spin–orbit coupling.", "The remaining notes are on the crystal's structure and ground state.", "r²SCAN puts the magnetic metals Cr, Fe and Co too low in energy beside many of their compounds, so one that has been made can seem unstable, most of all where that element is among its competing phases.", "r²SCAN can give a metal moments that are too large, or that the real one lacks, and can choose the wrong order."], "structure": {"cell": {"a": 4.276, "c": 3.017}, "sites": [["Ti", "1a", 0, 0, 0], ["Ta", "1c", 0.5, 0.5, 0], ["Fe", "2e", 0, 0.5, 0.5]], "relaxed_in": "r²SCAN", "starting_structure": "a calculated one from the Alexandria database"}, "values": {"mean_charges_e": {"Ti": 1.3, "Ta": 0.75, "Fe": -1.02}, "mean_basin_volumes_Å3": {"Ti": 9.8, "Ta": 14.9, "Fe": 15.2}}, "ground_state": {"method": "r²SCAN", "program": "our DFT code", "energy_above_hull_meV_per_atom": 31, "magnetic_order": "ferrimagnetic"}, "run_times": {"this_property": ["Our DFT code, r²SCAN single point with Bader charges (4 atoms, 3,840 k-points, spin-polarised): 1.7 min on 4 vCPUs (Intel Xeon)."]}}